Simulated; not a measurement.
{"formula": "Ba4ZrO6", "space_group": "R-3c", "property": "spin–orbit splittings at the band edges", "method": {"name": "r²SCAN with spin–orbit coupling", "program": "dft", "known_error": "In our tests on 11 semiconductors with no atom heavier than tellurium, r²SCAN's split-off energies were typically 5% under the measured ones (in Carrier and Wei, arXiv:cond-mat/0403409), while its gaps are usually too narrow, and its spin splittings have had only one test against measurement (Sakano et al., arXiv:1205.3005)."}, "notes": ["The bands, and so the gap, were made self-consistent with spin–orbit coupling, with no atom moved.", "The crystal has an inversion, which with time reversal keeps every level twofold, so no band's spins are split.", "The remaining notes are on the crystal's structure and ground state.", "The gap in r²SCAN is typically 20 to 30% too narrow, by our tests."], "values": {"r²SCAN_gap_without_the_coupling_eV": 3.59, "r²SCAN_gap_with_the_coupling_eV": 3.59, "valence_top_at": "Γ", "conduction_bottom_at": "Γ", "valence_spin_splitting_meV": 0, "valence_spin_splitting_coefficient_α_eV_Å": 0, "conduction_spin_splitting_meV": 0, "conduction_spin_splitting_coefficient_α_eV_Å": 0}, "structure": {"cell": {"a": 10.412, "c": 12.926}, "sites": [["Ba", "6a", 0, 0, 0.25], ["Ba", "18e", 0.3611, 0, 0.25], ["Zr", "6b", 0, 0, 0], ["O", "36f", 0.0234, 0.1772, 0.4036]], "relaxed_in": "r²SCAN", "starting_structure": "a calculated one from the Materials Project"}, "ground_state": {"method": "r²SCAN", "program": "dft", "energy_above_hull_meV_per_atom": 53, "magnetic_order": "none"}, "notes_on_the_results": {"notes": ["Without the coupling, neither edge is a threefold level that lies clear of the other bands, so no split-off energy is given."]}, "run_times": {"this_property": ["r²SCAN+SOC single point with band energies (22 atoms, 3×3×3 k-mesh, with a search for the band edges): 7.3 min on 16 vCPUs (Intel Xeon)."]}}